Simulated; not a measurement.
{"formula": "PtCu2Au2", "space_group": "Cmmm", "property": "relaxed structure and formation energy", "method": {"name": "r²SCAN", "program": "dft", "known_error": "On alloys and other crystals with few anions or none in our tests, it missed measured formation enthalpies by 0.05 eV per atom and volumes by 1.5% on average. Its competing phases and elements may have used any of our builds. Put on one zero, their energies agreed within 0.13 meV per atom in nine of ten, but about one magnetic run in fifty ended in another state."}, "notes": ["A learned potential took the relaxation's first steps, and DFT finished it. No distortion of lower symmetry was looked for, except any that an order of spins or orbitals brings, so the crystal may be unstable against one.", "The values with spin–orbit coupling rest on a further run, with no atom moved. All the others leave it out.", "The hull is built from a list of measured and predicted phases of these elements, in the same method. Most of those were relaxed by a learned potential and then loosely by DFT, which in a few left the potential's cell as it was.", "In our tests the cohesive energies of 22 transition metals missed by 0.4 eV per atom on average, and a compound carries its elements' errors in proportion.", "The states at the Fermi level are averaged over about 0.1 eV.", "The formation energy is relative to fcc Pt, fcc Cu and fcc Au."], "caution": "Some of these results are doubtful; see the notes after them.", "structure": {"cell": {"a": 2.805, "b": 19.158, "c": 2.791}, "sites": [["Pt", "2a", 0, 0, 0], ["Cu", "4j", 0, 0.4101, 0.5], ["Au", "4i", 0, 0.1851, 0]], "relaxed_in": "r²SCAN", "before_relaxation": {"source": "a calculated one from the Alexandria database", "space_group": "Cmmm", "cell": {"a": 2.832, "b": 19.463, "c": 2.818}, "sites": [["Pt", "2a", 0, 0, 0], ["Cu", "4j", 0, 0.41, 0.5], ["Au", "4i", 0, 0.1854, 0]]}}, "values": {"formation_energy_eV_per_atom": -0.092, "energy_above_hull_meV_per_atom": 16, "cohesive_energy_eV_per_atom": 4.15, "band_gap_eV": 0.0, "states_at_fermi_level_per_eV_per_atom": 0.32, "unenhanced_sommerfeld_coefficient_mJ_per_K2_per_mol_of_atoms": 0.77, "density_g_per_cm3": 15.86, "volume_Å3_per_atom": 15.0, "magnetic_order": "none", "formation_energy_with_spin_orbit_eV_per_atom": -0.09, "band_gap_with_spin_orbit_eV": 0.0, "states_at_fermi_level_with_spin_orbit_per_eV_per_atom": 0.35, "dimensions_of_bonding": 3, "is_polar": false, "nearest_neighbours_Å": {"Pt–Cu": 2.62, "Cu–Au": 2.69}, "neighbours": {"Pt": "8 Cu at 2.62 Å and 4 Pt (2 at 2.79 and 2 at 2.81 Å) [cuboctahedron]", "Cu": "4 Pt at 2.62 Å, 4 Au at 2.69 Å and 4 Cu (2 at 2.79 and 2 at 2.81 Å) [cuboctahedron]", "Au": "4 Cu at 2.69 Å and 6 Au (2 at 2.79, 2 at 2.81 and 2 at 2.86 Å)"}, "shortest_distances_of_other_pairs_Å": {"Pt–Au": 3.55}, "lowest_mixture_of_other_formulas": [{"formula": "PtCu2Au", "space_group": "Cmmm", "share_of_atoms": 0.8, "formation_energy_eV_per_atom": -0.135, "structure_is_from": "Alexandria"}, {"formula": "Au", "share_of_atoms": 0.2}], "energy_above_that_mixture_meV_per_atom": 16}, "notes_on_the_results": {"notes": ["In a separate calculation of its elastic constants at 0 K, a strain lowered the structure's energy, so it came out mechanically unstable. These values are for it undistorted.", "Another structure of this formula, one from our own calculations in space group I4/mmm, lies 16 meV per atom below the crystal. That structure has a formation energy of −0.108 eV per atom and 14.6 Å³ per atom, and is listed with 5 atoms in its primitive cell. On its own mesh of k-points, that structure's gap is zero in r²SCAN.", "No lower state came from starting with parallel or opposed spins."]}, "run_times": {"relaxation_and_ground_state": ["The learned potential PET-MAD, first guess at the structure, which DFT may not use (5 atoms): 16 s on 4 vCPUs (AMD EPYC).", "r²SCAN single point, 11 runs: from 7 s (5 atoms, 112 k-points, spin-polarised) to 27 s (10 atoms, 224 k-points, spin-polarised, light settings) on 4 vCPUs (AMD EPYC), summing to 2.6 min.", "r²SCAN single point, 2 runs (10 atoms, spin-polarised, light settings): 10 s (242 k-points) and 10 s (224 k-points) on 16 vCPUs (AMD EPYC).", "r²SCAN relaxation (5 atoms, 484 k-points, 6 steps): 21 s on 4 vCPUs (AMD EPYC).", "r²SCAN single point with band energies (5 atoms, 630 k-points, bands at 473 k-points): 18 s on 4 vCPUs (AMD EPYC).", "r²SCAN single point with density of states (5 atoms, 240 k-points, 1,920-point k-mesh for the density of states): 15 s on 4 vCPUs (AMD EPYC).", "r²SCAN+SOC single point with density of states (5 atoms, 240 k-points, 1,920-point k-mesh for the density of states): 17 s on 16 vCPUs (AMD EPYC).", "Together these used 25 vCPU-minutes."]}}